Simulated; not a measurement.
{"formula": "Sb6O7(SO4)2", "space_group": "Ccc2", "property": "surface energy and band edges", "of": {"face": "(0 1 0)", "termination": "O, with Sb at 0.10 Å beneath it as cut"}, "method": {"name": "r²SCAN on a slab, with HSE06 for the band edges that are marked so", "program": "dft", "known_error": "In our tests on ten faces, ionisation energies were on average 0.4 eV off in HSE06 and 0.8 in r²SCAN, and up to 1.1 and 1.7 too low (MgO), and seven faces' affinities 0.3 and 0.4 eV off on average, and up to 0.9 and 1.2; the surface energy is untested."}, "notes": ["The band edges are the crystal's own, and leave out the face's states in the gap.", "The cut breaks 5.5 Sb–O (2.38 Å) bonds per nm², besides 5.5 Sb–O (2.88 Å) contacts, for the two new faces together.", "The slab is bare and stoichiometric. A learned potential (PET-OMat) chose its cut and starting positions, from which r²SCAN relaxed it, with its middle held. A reconstruction may have been missed.", "The values leave out spin–orbit coupling.", "The remaining notes are on the crystal's structure and ground state.", "The gap in r²SCAN is typically 20 to 30% too narrow, by our tests."], "values": {"surface_energy_J_per_m2": 0.36, "ionisation_energy_eV": 6.77, "electron_affinity_eV": 2.93, "ionisation_energy_hse06_eV": 7.28, "electron_affinity_hse06_eV": 2.72, "gap_at_face_eV": 3.72, "empty_surface_states_below_conduction_bottom_eV": 0.12, "tensile_surface_stress_averaged_over_directions_N_per_m": 0.1, "outer_atoms_move_out_from_slab_middle_A": {"O": 0.17}}, "structure": {"cell": {"a": 12.192, "b": 18.908, "c": 5.911}, "sites": [["Sb", "8d", 0.0905, 0.2084, 0], ["Sb", "8d", 0.1081, 0.0663, 0.366], ["Sb", "8d", 0.1901, 0.4343, 0.9782], ["O", "4a", 0, 0, 0.225], ["O", "8d", 0.0075, 0.1656, 0.2669], ["O", "8d", 0.0566, 0.2863, 0.5877], ["O", "8d", 0.077, 0.414, 0.5368], ["O", "8d", 0.1531, 0.1025, 0.046], ["O", "8d", 0.1906, 0.332, 0.3209], ["O", "8d", 0.2175, 0.3463, 0.7245], ["O", "8d", 0.24, 0.0012, 0.2562], ["S", "8d", 0.1328, 0.3458, 0.5343]], "relaxed_in": "r²SCAN", "starting_structure": "a measured one from the Crystallography Open Database", "slab": {"atoms": 138, "thickness_A": 28.4, "surface_cell": {"a": 5.91, "b": 12.19, "gamma": 90.0}}}, "ground_state": {"method": "r²SCAN", "program": "dft", "energy_above_hull_meV_per_atom": 0, "magnetic_order": "none"}, "run_times": {"this_property": ["The learned potential PET-OMat, first guess at the structure, which DFT may not use (46 atoms): 13 s on 4 vCPUs (AMD EPYC).", "The learned potential PET-OMat, screening and relaxations of candidate slabs, 4 runs: from 2.8 min (at most 128 atoms, 1 face) to 21 min (at most 200 atoms, 8 faces) on 16 vCPUs (AMD EPYC), summing to 40 min.", "r²SCAN relaxation in a fixed cell, 6 runs (cell with vacuum): from 48 s (46 atoms, 6 k-points, 11 steps) to 95 s (138 atoms, 6 k-points, 7 steps) on 16 vCPUs (AMD EPYC), summing to 7.2 min.", "r²SCAN single point, 10 runs: from 14 s (46 atoms, 6 k-points, cell with vacuum) to 1.8 min (138 atoms, 8 k-points, cell with vacuum) on 16 vCPUs (AMD EPYC), summing to 6.4 min.", "r²SCAN single point, 2 runs (46 atoms, 24 k-points): 49 to 53 s each on 4 vCPUs (AMD EPYC).", "r²SCAN single point with band energies, 3 runs (8 k-points, cell with vacuum): from 2.0 min (92 atoms, bands at 18 k-points) to 4.2 min (138 atoms, bands at 13 k-points) on 16 vCPUs (AMD EPYC), summing to 9.8 min.", "r²SCAN single point with band energies, 2 runs (46 atoms, 12 k-points, bands at 1 k-point): 27 to 31 s each on 4 vCPUs (AMD EPYC).", "HSE06 single point with band energies (46 atoms, 12 k-points, bands at 1 k-point): 27 s on 32 vCPUs (AMD EPYC).", "HSE06 single point, 3 runs (cell with vacuum): from 1.8 min (46 atoms, 6 k-points) to 3.7 min (92 atoms, 3 k-points) on 16 vCPUs (AMD EPYC), summing to 7.7 min.", "Together these used 19 vCPU-hours.", "These runs were for 3 cuts of its faces together."]}}